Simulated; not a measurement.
{"formula": "RhGeTe", "space_group": "Pbca", "property": "elastic stiffness", "method": {"name": "r²SCAN, from the stresses under strains of about 1% with the atoms relaxed, at 0 K", "program": "dft", "known_error": "In our tests of r²SCAN on semiconductors and insulators without moments, the bulk modulus was typically 6% from the measured one (167 crystals), and the shear modulus 4%, mostly too high (57). The strained cells have tetrahedra with Blöchl's correction."}, "notes": ["The constants are the independent ones, in Voigt's notation, with x along a and y in the plane of a and b.", "The first three moduli are a polycrystal's, as Hill's means of Reuss's and Voigt's bounds, and they give the sound speeds and the Debye temperature. The hydrostatic bulk modulus is a single crystal's, in the limit of zero pressure. The minimum conductivity is Cahill's estimate of what vibrations alone would carry in the same solid fully disordered, at high temperature, and isn't the crystal's.", "An elastically stable crystal can still have unstable vibrations.", "The values leave out spin–orbit coupling."], "caution": "The crystal's structure or ground state is in some doubt; see the notes after the results.", "structure": {"cell": {"a": 6.39, "b": 6.423, "c": 11.611}, "sites": [["Rh", "8c", 0.0035, 0.1126, 0.1105], ["Ge", "8c", 0.1549, 0.7322, 0.5699], ["Te", "8c", 0.1161, 0.5022, 0.8261]], "relaxed_in": "r²SCAN", "starting_structure": "a calculated one from the Materials Project"}, "values": {"bulk_modulus_GPa": 119, "shear_modulus_GPa": 77.7, "young_modulus_GPa": 191, "poisson_ratio": 0.23, "elastically_stable": true, "elastic_constants_GPa": {"C11": 268, "C12": 68.5, "C13": 52.7, "C22": 240, "C23": 61.1, "C33": 203, "C44": 68.8, "C55": 66.1, "C66": 81.4}, "density_g_per_cm3": 8.45, "hydrostatic_bulk_modulus_GPa": 118, "bulk_modulus_bounds_GPa": [118, 120], "shear_modulus_bounds_GPa": [76.9, 78.5], "universal_anisotropy_index": 0.12, "bulk_over_shear_modulus": 1.53, "young_moduli_along_x_y_z_GPa": [242, 211, 182], "linear_compressibilities_along_x_y_z_per_TPa": [2.37, 2.59, 3.53], "longitudinal_sound_speed_km_per_s": 5.13, "transverse_sound_speed_km_per_s": 3.03, "mean_sound_speed_km_per_s": 3.36, "debye_temperature_K": 369, "minimum_lattice_thermal_conductivity_W_per_m_K": 0.85}, "ground_state": {"method": "r²SCAN", "program": "dft", "energy_above_hull_meV_per_atom": 0, "magnetic_order": "none"}, "notes_on_the_results": {"notes": ["The remaining notes are on the crystal's structure and ground state.", "The ground state's band edges weren't searched for again with spin–orbit coupling, so its gap with that may be too wide.", "In r²SCAN, a gap as narrow as this crystal's is often half the real one, or less."]}, "run_times": {"this_property": ["r²SCAN relaxation in a fixed cell for the elastic constants, 6 runs (24 atoms, 600 k-points): from 1.8 min (5 steps) to 2.1 min (6 steps) on 16 vCPUs (AMD EPYC), summing to 12 min."]}}